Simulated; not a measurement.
{"formula": "SnBi3", "space_group": "Pmm2", "property": "electric field gradients and quadrupole couplings", "method": {"name": "r²SCAN+rVV10", "program": "dft", "known_error": "In our tests on 74 crystals, 83 quadrupole couplings of various elements lay typically 10% from the measured ones, and within 25% four times in five, though small ones can be far off."}, "notes": ["The gradients are for atoms at rest. Vzz is the tensor's principal value of largest size. A coupling is the size of eQVzz/h, for the isotope's tabulated quadrupole moment Q (Stone, IAEA, INDC(NDS)-0833, 2021, and for Bi arXiv:2503.19488). A site's number counts its element's sites in the structure's order. The gradients are calculated with harder PAW data than usual, which can change the gradients at elements other than Bi by about a tenth.", "Spin–orbit coupling is left out, which can move the gradients at and beside Sn and Bi. In our tests it moved some heavy elements' by next to nothing, and Bi's in Bi₂Se₃ by over half."], "caution": "Some of these results are doubtful; see the notes after them.", "structure": {"cell": {"a": 4.423, "b": 6.319, "c": 4.768}, "sites": [["Sn", "1a", 0, 0, 0], ["Bi", "1b", 0, 0.5, 0.072], ["Bi", "1c", 0.5, 0, 0.567], ["Bi", "1d", 0.5, 0.5, 0.5106]], "relaxed_in": "r²SCAN+rVV10", "starting_structure": "a calculated one from the Alexandria database"}, "values": {"sites": {"Sn": {"Vzz_1e21_V_per_m2": 4.38, "asymmetry": 0.43}, "Bi1": {"Vzz_1e21_V_per_m2": -6.4, "asymmetry": 0.28, "Vzz_axis": "along b (towards a neighbouring Sn)", "isotope": "209Bi", "quadrupole_coupling_size_MHz": 65.3, "highest_NQR_line_MHz": 10.8}, "Bi2": {"Vzz_1e21_V_per_m2": 25.0, "asymmetry": 0.63, "Vzz_axis": "along b (towards a neighbouring Bi)", "isotope": "209Bi", "quadrupole_coupling_size_MHz": 255, "highest_NQR_line_MHz": 41.1}, "Bi3": {"Vzz_1e21_V_per_m2": 3.84, "asymmetry": 0.13, "Vzz_axis": "along b (towards a neighbouring Bi)", "isotope": "209Bi", "quadrupole_coupling_size_MHz": 39.2, "highest_NQR_line_MHz": 6.52}}}, "ground_state": {"method": "r²SCAN+rVV10", "program": "dft", "energy_above_hull_meV_per_atom": 67, "magnetic_order": "none"}, "notes_on_the_results": {"notes": ["At Bi1, a coarser mesh of k-points changes the gradient by 7%.", "At Bi3, a coarser mesh of k-points changes the gradient by 6%.", "By Löwdin's projections, Bi1's p orbital along the axis of Vzz holds 1.07 electrons, and the two across it 1.03 each on average; Bi2's p orbital along the axis of Vzz holds 0.99 electrons, and the two across it 1.09 each on average; Bi3's p orbital along the axis of Vzz holds 1.02 electrons, and the two across it 1.03 each on average. These counts move charge from anions to cations, so they compare only between sites with like neighbours, and to about 0.03 electron. In our tests an imbalance of under 0.2 electron followed the gradient poorly.", "At Sn, a coarser mesh of k-points may change the gradient by up to a quarter, or by 0.04 × 10²¹ V/m² where it is small.", "The remaining notes are on the crystal's structure and ground state.", "The crystal's relaxation moved far from the starting structure.", "Spin–orbit coupling takes the ground state's density of states at the Fermi level from 0.41 to 0.55 per eV per atom."]}, "run_times": {"this_property": ["r²SCAN+rVV10 single point with electric field gradients, 2 runs (4 atoms, 800 eV cutoff): 26 s (2,808 k-points) and 2.9 min (7,488 k-points) on 16 vCPUs.", "r²SCAN+rVV10 single point (4 atoms, 1,540 k-points): 22 s on 16 vCPUs (Intel Xeon).", "Together these used 60 vCPU-minutes."]}}